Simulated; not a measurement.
{"formula": "PtAuSb4", "space_group": "P2_1/c", "property": "plasma frequency and Fermi velocity", "method": {"name": "r²SCAN", "program": "The DFT code and BoltzTraP2 26.3.1", "known_error": "In our tests on 28 metals, its plasma frequencies missed the measured ones by 13% in the median and were mostly too high, most of all in the magnets Fe and FeSn, at 1.7 and 2.6 times the measured."}, "notes": ["BoltzTraP2 interpolated the bands from 200 irreducible k-points. The sums over the Fermi surface are at 300 K, without spin–orbit coupling. The plasma frequency is Drude's, unscreened. All electrons are taken to have one mean free path λ, which isn't calculated. Correlations that make electrons heavier are left out."], "values": {"plasma_frequency_eV": 4.01, "rms_fermi_velocity_1e5_m_per_s": 5.96, "resistivity_times_mean_free_path_1e-16_ohm_m2": 19.3, "lowest_plasma_frequency_eV": 3.9, "highest_plasma_frequency_eV": 4.09, "resistivity_times_mean_free_path_along_best_axis_1e-16_ohm_m2": 18.6, "resistivity_times_mean_free_path_along_worst_axis_1e-16_ohm_m2": 20.6}, "structure": {"cell": {"a": 6.622, "b": 6.623, "c": 6.619, "beta": 90.23}, "sites": [["Pt", "2a", 0, 0, 0], ["Au", "2d", 0.5, 0, 0.5], ["Sb", "4e", 0.1165, 0.1281, 0.3716], ["Sb", "4e", 0.3684, 0.621, 0.3803]], "relaxed_in": "r²SCAN", "starting_structure": "a calculated one from the Alexandria database"}, "ground_state": {"method": "r²SCAN", "program": "dft", "energy_above_hull_meV_per_atom": 13, "magnetic_order": "none"}, "notes_on_the_results": {"notes": ["The plasma frequency is 4.09 eV along b, 4.03 at 17° from [10−1] and 3.90 at 17° from [101], with a root mean square of 4.01. On their own k-mesh, these sums have 0.42 states per eV and atom at the Fermi level.", "The resistivity times λ is 18.6 × 10⁻¹⁶ Ω m² at 15° from [10−1], 18.9 along b and 20.6 at 14° from [101], with a harmonic mean of 19.3."]}, "run_times": {"this_property": ["r²SCAN single point with band energies, 3 runs (12 atoms, 150 k-points): from 16 s (bands at 78 k-points) to 41 s (bands at 320 k-points) on 16 vCPUs (Intel Xeon), summing to 73 s.", "BoltzTraP2, band interpolation and Boltzmann transport, 2 runs (12 atoms, 4 bands): 4 s (78 irreducible k-points) and 4 s (200 irreducible k-points) on 4 vCPUs (Intel Xeon).", "Together these used 20 vCPU-minutes."]}}